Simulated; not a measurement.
{"formula": "CaTe3O8", "space_group": "C2/c", "property": "dielectric response", "method": {"name": "r²SCAN perturbation theory, at 0 K", "program": "dft", "known_error": "In our tests against measurements, in r²SCAN, electronic permittivities of main-group and closed-shell compounds were typically 4% too high (65 crystals), and static ones under 20 were 4% off (85, mostly measured at room temperature)."}, "notes": ["The indices and the reflectance, at normal incidence, hold well below the gap and above the vibrations, and the polarisability is by Clausius and Mossotti's relation. A single permittivity is a mean over directions, and the single index and the reflectance follow from the mean electronic permittivity. The principal indices are listed lowest first, and the birefringence is their spread.", "Tensors have x along a and y in the plane of a and b, and a Born tensor is that of the atom at its site's listed position, with a row for each direction of the field. An element's sites are numbered in the structure's order.", "The listed frequencies are harmonic, at Γ and transverse, with each degenerate set given once. Stability away from Γ wasn't calculated.", "The values leave out spin–orbit coupling.", "The remaining notes are on the crystal's structure and ground state.", "The gap in r²SCAN is typically 20 to 30% too narrow, by our tests."], "caution": "Some of these results are doubtful; see the notes after them.", "values": {"static_permittivity": 19.5, "electronic_permittivity": 4.49, "ionic_permittivity": 15.1, "refractive_index": 2.12, "principal_refractive_indices": [1.964, 2.12, 2.262], "birefringence": 0.298, "reflectance_below_the_gap": 0.129, "electronic_polarisability_Å3_per_formula_unit": 20.8, "static_permittivity_tensor": [[20.0, 0, 7.4], [0, 11.8, 0], [7.4, 0, 26.9]], "electronic_permittivity_tensor": [[4.78, 0, 0.31], [0, 3.86, 0], [0.31, 0, 4.83]], "born_charges_e": [{"site": "Ca", "mean": 2.66, "tensor": [[2.61, 0, 0.06], [0, 3.1, 0], [0.11, 0, 2.26]]}, {"site": "Te1", "mean": 5.67, "tensor": [[6.39, -0.1, 0.34], [0.86, 3.88, -0.56], [0.01, -1.02, 6.74]]}, {"site": "Te2", "mean": 4.67, "tensor": [[4.92, 1.27, 0.56], [1.42, 3.41, 0.75], [0.59, 0.45, 5.68]]}, {"site": "O1", "mean": -2.2, "tensor": [[-1.59, 0.17, -0.64], [0.07, -1.57, -0.47], [-0.99, -0.2, -3.44]]}, {"site": "O2", "mean": -2.33, "tensor": [[-2.8, -0.89, -0.64], [-0.67, -2.04, -0.22], [-0.27, -0.14, -2.14]]}, {"site": "O3", "mean": -2.3, "tensor": [[-3.74, 0.43, 0.96], [1.11, -1.55, -0.23], [0.56, 0.04, -1.63]]}, {"site": "O4", "mean": -2.0, "tensor": [[-1.3, -0.06, -0.44], [0.27, -1.75, -0.38], [0.05, -0.65, -2.97]]}], "infrared_active_frequencies_cm-1": [75, 92, 102, 120, 141, 158, 183, 184, 193, 201, 225, 243, 245, 249, 271, 279, 285, 310, 326, 355, 388, 399, 422, 436, 445, 470, 477, 500, 583, 586, 600, 620, 659, 668, 711, 752], "permittivity_that_each_adds": [0.06, 0.55, 0.68, 0.66, 0.21, 2.44, 0.12, 0.11, 0.12, 2.86, 0.73, 0.99, 0.24, 0.02, 0.0, 0.76, 1.16, 0.03, 0.99, 0.1, 0.42, 0.01, 0.55, 0.0, 0.18, 0.0, 0.0, 0.09, 0.33, 0.4, 0.05, 0.03, 0.01, 0.07, 0.07, 0.01], "other_optical_frequencies_cm-1": [90, 102, 128, 152, 184, 192, 196, 208, 212, 222, 230, 250, 265, 272, 281, 306, 311, 358, 390, 445, 446, 464, 472, 514, 544, 553, 564, 622, 650, 675, 679, 729, 730], "highest_polar_longitudinal_frequency_cm-1": 762}, "measured": ["Measured: refractive index 2.095 (carlfriesite, single crystal, at 589 nm).", "Measured: size of the birefringence 0.208 (at 589 nm, difference of the sodium-light indices of Williams and Gaines)."], "structure": {"cell": {"a": 12.58, "b": 5.693, "c": 10.031, "beta": 115.74}, "sites": [["Ca", "4e", 0, 0.4382, 0.25], ["Te", "4a", 0, 0, 0], ["Te", "8f", 0.2161, 0.0881, 0.858], ["O", "8f", 0.0804, 0.2181, 0.6619], ["O", "8f", 0.0989, 0.2415, 0.118], ["O", "8f", 0.1047, 0.0917, 0.4078], ["O", "8f", 0.1842, 0.3954, 0.9104]], "relaxed_in": "r²SCAN", "starting_structure": "a measured one from the Crystallography Open Database"}, "ground_state": {"method": "r²SCAN", "program": "dft", "energy_above_hull_meV_per_atom": 0, "magnetic_order": "none"}, "notes_on_the_results": {"notes": ["The k-mesh may be coarse for the vibrations. It wasn't refined further, since a small error in their forces would change the static permittivity by under 4%.", "Of the 15.1 that the ions add to the mean permittivity, 2.86 comes from the vibration at 201 cm⁻¹ (kinetic energy 44% Ca, 35% O and 21% Te) and 2.44 from that at 158 cm⁻¹ (48% Te, 34% O and 18% Ca). The lowest vibration that adds 0.1 or more is at 92 cm⁻¹ (90% Te), and adds 0.55. The polar vibrations' mean frequency, weighted by what each adds and taken over inverse squares, is 184 cm⁻¹.", "The lowest optical vibration's kinetic energy is 76% Te and 24% O, and the highest one's 89% O and 11% Te.", "The structure's symmetry forbids piezoelectricity.", "The remaining notes are on the crystal's structure and ground state.", "An estimate puts this formula's other structure higher. It rests on a stored DFT result in the DFT code's r²SCAN+rVV10, shifted by a fit to the scale of the DFT code's r²SCAN. Only the shift depends on a structure that a learned potential relaxed."]}, "run_times": {"this_property": ["r²SCAN DFPT Γ-point phonons, permittivity and Born charges with their ground state (24 atoms, 30 k-points, further k-points of its own for the field's response): 2.4 min on 4 vCPUs (Intel Xeon 6975P-C)."]}}